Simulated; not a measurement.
{"formula": "Rb3NpS4", "space_group": "P2/c", "property": "electric field gradients and quadrupole couplings", "method": {"name": "r²SCAN+rVV10", "program": "dft", "known_error": "In our tests on 74 crystals, none a known magnet or with a U, 83 quadrupole couplings lay typically 10% from the measured ones, but small ones can be far off, and in four salts with nearly degenerate d orbitals Fe's Mössbauer splittings were mostly 1.6 to 3 times too large."}, "notes": ["The gradients are for atoms at rest. Vzz is the tensor's principal value of largest size. A coupling is the size of eQVzz/h, for the isotope's tabulated quadrupole moment Q (Stone, IAEA, INDC(NDS)-0833, 2021). A site's number counts its element's sites in the structure's order.", "Spin–orbit coupling is left out, which can move the gradients at and beside Np. In our tests it moved some heavy elements' by next to nothing, and Bi's in Bi₂Se₃ by over half.", "The gradients are those of the magnetic state, whose order, uneven filling of the orbitals or slight distortion can give a site a gradient or an asymmetry that the structure's symmetry forbids. Where it makes a site's atoms differ, the largest is given. An NQR line leaves out the hyperfine field of that order, which would split it.", "The remaining notes are on the crystal's structure and ground state.", "A partly filled 5f shell has several states in r²SCAN, and a calculation can end in one that is up to 0.1 eV per atom above the lowest, with another gap and another ranking of the magnetic orders.", "The ground state's moments on neptunium are the spins alone, without the orbital moments that spin–orbit coupling brings. The real moments on neptunium, and their order, may be quite different, or they may vanish.", "r²SCAN puts the filled 5f levels of neptunium too high and the empty ones too low, so the real gap may be much wider than r²SCAN's.", "r²SCAN+rVV10 can choose the wrong magnetic order, or give one to a crystal that really has none."], "caution": "Some of these results are doubtful; see the notes after them.", "values": {"sites": {"Rb1": {"Vzz_1e21_V_per_m2": -8.12, "asymmetry": 0.68, "Vzz_axis": "at 38° to its shortest bond (to S)", "isotope": "87Rb", "quadrupole_coupling_size_MHz": 26.2, "highest_NQR_line_MHz": 14.1}, "Rb2": {"Vzz_1e21_V_per_m2": -8.2, "asymmetry": 0.26, "Vzz_axis": "at 16° to its shortest bond (to S)", "isotope": "87Rb", "quadrupole_coupling_size_MHz": 26.5, "highest_NQR_line_MHz": 13.4}, "Rb3": {"Vzz_1e21_V_per_m2": -4.64, "asymmetry": 0.86, "Vzz_axis": "along b", "isotope": "87Rb", "quadrupole_coupling_size_MHz": 15.0, "highest_NQR_line_MHz": 8.36}, "Np": {"Vzz_1e21_V_per_m2": null}, "S1": {"Vzz_1e21_V_per_m2": 1.57, "asymmetry": 0.89, "isotope": "33S", "quadrupole_coupling_size_MHz": 2.63, "highest_NQR_line_MHz": 1.48}, "S2": {"Vzz_1e21_V_per_m2": 3.35, "asymmetry": 0.9, "isotope": "33S", "quadrupole_coupling_size_MHz": 5.62, "highest_NQR_line_MHz": 3.17}}}, "structure": {"cell": {"a": 8.036, "b": 9.012, "c": 7.219, "beta": 109.18}, "sites": [["Rb", "2e", 0, 0.1071, 0.25], ["Rb", "2e", 0, 0.6128, 0.25], ["Rb", "2f", 0.5, 0.3902, 0.25], ["Np", "2f", 0.5, 0.8858, 0.25], ["S", "4g", 0.2864, 0.3119, 0.5524], ["S", "4g", 0.3186, 0.0985, 0.0023]], "relaxed_in": "r²SCAN+rVV10", "starting_structure": "a calculated one from the Alexandria database"}, "ground_state": {"method": "r²SCAN+rVV10", "program": "dft", "energy_above_hull_meV_per_atom": 44, "magnetic_order": "antiferromagnetic", "kind_of_order_is_decided_in_this_method": false}, "notes_on_the_results": {"notes": ["In 10²¹ V/m², Vzz comes out as −1.69 (asymmetry 0.05) at Np. That isn't given as a value, since the f shell may be partly filled, and this calculation can't be relied on for which of its orbitals are filled.", "Where the asymmetry is near 1, Vzz's sign and axis say little.", "The remaining notes are on the crystal's structure and ground state.", "The magnetic order is undecided, since the lowest states are too close to rank with confidence.", "The ground state's band edges weren't searched for again with spin–orbit coupling, so its gap with that may be too wide."]}, "run_times": {"this_property": ["r²SCAN+rVV10 single point with electric field gradients (32 atoms, 40 k-points, spin-polarised): 2.5 min on 16 vCPUs (Intel Xeon)."]}}